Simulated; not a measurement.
{"material": "Si₀.₁₅₆₂₅Ge₀.₈₄₃₇₅/Si on Si₀.₇₅Ge₀.₂₅(001)", "family": "junctions of silicon, germanium and tin", "design": {"substrate": "Si0.75Ge0.25", "face": "001", "first": "Si0.15625Ge0.84375", "second": "Si"}, "junction": "Si₀.₁₅₆₂₅Ge₀.₈₄₃₇₅/Si on Si₀.₇₅Ge₀.₂₅(001)", "substrate": "Si0.75Ge0.25", "face": "001", "method": "VASP. Each layer is strained to the substrate's lattice and relaxed in r²SCAN+rVV10. Its band edges are HSE06's, plus the shift that spin–orbit coupling gives the valence edge in r²SCAN. A superlattice of the two, relaxed in r²SCAN, lines them up. An alloy's conduction edge is the centre of its lowest unfolded valley. Its valence edge comes from the centre of its cell's three top levels, split again by the standard three-band formula, with its parents' calculated splitting under this strain and the cell's own strength of spin–orbit coupling.", "check_against_measurements": {"summary": "Against 19 measured junctions on (001), the barrier for holes missed by 0.10 eV on average, which passed narrowly. Most were measured by only one laboratory each, 17 have pure silicon as one side, and only three differ in tin, by up to 10%. The four barriers for electrons all join silicon to alloys with at most 35% germanium, so those in germanium-rich or tin alloys are unchecked, as are junctions of germanium with its tin alloys, the (110) face and the gaps.", "properties": {"barrier for holes": {"bar": "met", "least_change_taken_as_resolved": "0.2 eV"}, "barrier for electrons": {"bar": "missed, with only four measured junctions against the six needed, though those were 0.05 eV off on average", "least_change_taken_as_resolved": "0.2 eV"}}}, "limits": "The atoms are at rest and the interfaces abrupt. Each layer is taken as coherent and uniform, whether or not it could be grown so. This method's gaps are mostly too small, by up to about 0.3 eV in cubic III–V compounds, 0.5 in cubic II–VI ones and 0.9 in ZnO, so it can close a narrow gap that is really open. Against the centre of the top levels in cells of 256 atoms, in r²SCAN without spin–orbit coupling, an alloy's valence edge was mostly within 0.04 eV, but up to 0.12 too low in alloys of very unlike anions, whose highest, partly localised level lay up to 0.18 above it. The small cell also mixes the valleys, so the conduction edge can lie 0.3 eV above the cell's lowest level, and is then uncertain by about 0.1.", "definition": "A barrier is the step in energy that a carrier meets in passing from the first layer into the second, as the mean of the superlattice's two interfaces. For electrons it is the second layer's conduction edge less the first's, and for holes the first layer's valence edge less the second's.", "barriers_eV": {"HSE06": {"electrons": -0.47, "holes": 0.676}, "HSE06 with spin–orbit coupling": {"electrons": -0.47, "holes": 0.758}}, "alignment_as_calculated": "of type II, with electrons in the second layer and holes in the first, whose edges lie 0.20 eV apart", "first_layer": {"material": "Si0.15625Ge0.84375", "cell": "one special quasirandom structure of 32 atoms", "unstrained_a_by_Vegards_law_A": 5.616, "mean_strain_in_plane_percent": -2.31, "strain_along_growth_axis_percent": 1.59, "mean_tensile_stress_in_plane_GPa": -3.6, "mean_bond_lengths_A": {"Ge–Ge": 2.42, "Si–Ge": 2.381, "Si–Si": 2.346}, "band_gap_eV": {"HSE06": 0.759, "HSE06 with spin–orbit coupling": 0.673}, "HSE06_valleys_above_conduction_edge_eV": {"Δ": [0.0, 0.0, 0.36], "X": [0.14, 0.15, 0.48], "L": [0.18, 0.2, 0.19, 0.2], "Γ": [0.82]}, "splitting_of_top_two_valence_bands_from_its_parents_under_this_strain_eV": 0.125, "small_cells_own_highest_level_above_the_valence_edge_eV": -0.001, "structure_before_relaxing": {"cell_A": [[7.758, 0.0, 0.0], [0.0, 7.758, 0.0], [0.0, 0.0, 11.482]], "symbols": ["Si", "Ge", "Ge", "Ge", "Si", "Ge", "Ge", "Ge", "Ge", "Ge", "Ge", "Ge", "Si", "Ge", "Ge", "Ge", "Ge", "Ge", "Si", "Si", "Ge", "Ge", "Ge", "Ge", "Ge", "Ge", "Ge", "Ge", "Ge", "Ge", "Ge", "Ge"], "positions_A": [[0.0, 0.0, 0.718], [1.94, 0.0, 2.153], [1.94, 1.94, 3.588], [0.0, 1.94, 5.023], [0.0, 0.0, 6.459], [1.94, 0.0, 7.894], [1.94, 1.94, 9.329], [0.0, 1.94, 10.764], [0.0, 3.879, 0.718], [1.94, 3.879, 2.153], [1.94, 5.819, 3.588], [0.0, 5.819, 5.023], [0.0, 3.879, 6.459], [1.94, 3.879, 7.894], [1.94, 5.819, 9.329], [0.0, 5.819, 10.764], [3.879, 0.0, 0.718], [5.819, 0.0, 2.153], [5.819, 1.94, 3.588], [3.879, 1.94, 5.023], [3.879, 0.0, 6.459], [5.819, 0.0, 7.894], [5.819, 1.94, 9.329], [3.879, 1.94, 10.764], [3.879, 3.879, 0.718], [5.819, 3.879, 2.153], [5.819, 5.819, 3.588], [3.879, 5.819, 5.023], [3.879, 3.879, 6.459], [5.819, 3.879, 7.894], [5.819, 5.819, 9.329], [3.879, 5.819, 10.764]]}, "structure_after_relaxing": {"cell_A": [[7.758, 0.0, 0.0], [0.0, 7.758, 0.0], [0.0, 0.0, 11.41]], "symbols": ["Si", "Ge", "Ge", "Ge", "Si", "Ge", "Ge", "Ge", "Ge", "Ge", "Ge", "Ge", "Si", "Ge", "Ge", "Ge", "Ge", "Ge", "Si", "Si", "Ge", "Ge", "Ge", "Ge", "Ge", "Ge", "Ge", "Ge", "Ge", "Ge", "Ge", "Ge"], "positions_A": [[-0.005, 0.009, 0.725], [1.911, 0.005, 2.129], [1.953, 1.936, 3.593], [-0.027, 1.939, 5.015], [-0.003, 0.005, 6.414], [1.918, 0.008, 7.812], [1.929, 1.936, 9.265], [0.0, 1.913, 10.718], [-0.005, 3.871, 0.723], [1.938, 3.875, 2.151], [1.926, 5.823, 3.571], [-0.0, 5.819, 5.038], [-0.003, 3.874, 6.413], [1.914, 3.871, 7.817], [1.932, 5.822, 9.26], [-0.005, 5.846, 10.725], [3.883, 0.003, 0.72], [5.846, 0.031, 2.151], [5.807, 1.934, 3.592], [3.903, 1.934, 4.963], [3.884, 0.03, 6.39], [5.841, 0.003, 7.817], [5.83, 1.936, 9.265], [3.879, 1.939, 10.686], [3.884, 3.876, 0.72], [5.82, 3.848, 2.175], [5.832, 5.823, 3.57], [3.88, 5.823, 4.985], [3.884, 3.848, 6.389], [5.846, 3.876, 7.823], [5.826, 5.822, 9.259], [3.883, 5.819, 10.692]]}}, "second_layer": {"material": "Si", "cell": "four atoms", "unstrained_a_by_Vegards_law_A": 5.432, "mean_strain_in_plane_percent": 0.99, "strain_along_growth_axis_percent": -0.77, "mean_tensile_stress_in_plane_GPa": 1.8, "mean_bond_lengths_A": {"Si–Si": 2.362}, "band_gap_eV": {"HSE06": 0.964, "HSE06 with spin–orbit coupling": 0.961}, "HSE06_valleys_above_conduction_edge_eV": {"Δ": [0.16, 0.16, 0.0], "X": [0.31, 0.31, 0.16], "L": [1.12, 1.12, 1.12, 1.12], "Γ": [2.22]}, "r2SCAN_splitting_of_top_two_valence_bands_eV": 0.117, "structure_before_relaxing": {"cell_A": [[3.879, 0.0, 0.0], [0.0, 3.879, 0.0], [0.0, 0.0, 5.382]], "symbols": ["Si", "Si", "Si", "Si"], "positions_A": [[0.0, 0.0, 0.673], [1.94, 0.0, 2.018], [1.94, 1.94, 3.364], [0.0, 1.94, 4.709]]}, "structure_after_relaxing": {"cell_A": [[3.879, 0.0, 0.0], [0.0, 3.879, 0.0], [0.0, 0.0, 5.39]], "symbols": ["Si", "Si", "Si", "Si"], "positions_A": [[-0.0, 0.0, 0.674], [1.94, -0.0, 2.021], [1.94, 1.94, 3.369], [0.0, 1.94, 4.716]]}}, "superlattice_before_relaxing": {"cell_A": [[7.758, 0.0, 0.0], [0.0, 7.758, 0.0], [0.0, 0.0, 33.286]], "symbols": ["Si", "Ge", "Ge", "Ge", "Si", "Ge", "Ge", "Ge", "Ge", "Ge", "Ge", "Ge", "Si", "Ge", "Ge", "Ge", "Ge", "Ge", "Si", "Si", "Ge", "Ge", "Ge", "Ge", "Ge", "Ge", "Ge", "Ge", "Ge", "Ge", "Ge", "Ge", "Si", "Ge", "Ge", "Ge", "Ge", "Ge", "Ge", "Ge", "Ge", "Ge", "Si", "Si", "Ge", "Ge", "Ge", "Ge", "Si", "Si", "Si", "Si", "Si", "Si", "Si", "Si", "Si", "Si", "Si", "Si", "Si", "Si", "Si", "Si", "Si", "Si", "Si", "Si", "Si", "Si", "Si", "Si", "Si", "Si", "Si", "Si", "Si", "Si", "Si", "Si", "Si", "Si", "Si", "Si", "Si", "Si", "Si", "Si", "Si", "Si", "Si", "Si", "Si", "Si", "Si", "Si"], "positions_A": [[7.753, 0.009, 0.725], [1.911, 0.005, 2.129], [1.953, 1.936, 3.593], [7.731, 1.939, 5.015], [7.755, 0.005, 6.414], [1.918, 0.008, 7.812], [1.929, 1.936, 9.265], [0.0, 1.913, 10.718], [7.753, 3.871, 0.723], [1.938, 3.875, 2.151], [1.926, 5.823, 3.571], [7.758, 5.819, 5.038], [7.755, 3.874, 6.413], [1.914, 3.871, 7.817], [1.932, 5.822, 9.26], [7.754, 5.846, 10.725], [3.883, 0.003, 0.72], [5.846, 0.031, 2.151], [5.807, 1.934, 3.592], [3.903, 1.934, 4.963], [3.884, 0.03, 6.39], [5.841, 0.003, 7.817], [5.83, 1.936, 9.265], [3.879, 1.939, 10.686], [3.884, 3.876, 0.72], [5.82, 3.848, 2.175], [5.832, 5.823, 3.57], [3.88, 5.823, 4.985], [3.884, 3.848, 6.389], [5.846, 3.876, 7.823], [5.826, 5.822, 9.259], [3.883, 5.819, 10.692], [7.753, 0.009, 12.135], [1.911, 0.005, 13.54], [1.953, 1.936, 15.004], [7.731, 1.939, 16.426], [7.753, 3.871, 12.134], [1.938, 3.875, 13.561], [1.926, 5.823, 14.981], [7.758, 5.819, 16.449], [3.883, 0.003, 12.131], [5.846, 0.031, 13.561], [5.807, 1.934, 15.003], [3.903, 1.934, 16.373], [3.884, 3.876, 12.131], [5.82, 3.848, 13.586], [5.832, 5.823, 14.981], [3.88, 5.823, 16.395], [0.0, 0.0, 17.789], [1.94, 0.0, 19.137], [1.94, 1.94, 20.484], [0.0, 1.94, 21.832], [0.0, 0.0, 23.179], [1.94, 0.0, 24.527], [1.94, 1.94, 25.874], [0.0, 1.94, 27.222], [0.0, 0.0, 28.569], [1.94, 0.0, 29.917], [1.94, 1.94, 31.265], [0.0, 1.94, 32.612], [0.0, 3.879, 17.789], [1.94, 3.879, 19.137], [1.94, 5.819, 20.484], [0.0, 5.819, 21.832], [0.0, 3.879, 23.179], [1.94, 3.879, 24.527], [1.94, 5.819, 25.874], [0.0, 5.819, 27.222], [0.0, 3.879, 28.569], [1.94, 3.879, 29.917], [1.94, 5.819, 31.265], [0.0, 5.819, 32.612], [3.879, 0.0, 17.789], [5.819, 0.0, 19.137], [5.819, 1.94, 20.484], [3.879, 1.94, 21.832], [3.879, 0.0, 23.179], [5.819, 0.0, 24.527], [5.819, 1.94, 25.874], [3.879, 1.94, 27.222], [3.879, 0.0, 28.569], [5.819, 0.0, 29.917], [5.819, 1.94, 31.265], [3.879, 1.94, 32.612], [3.879, 3.879, 17.789], [5.819, 3.879, 19.137], [5.819, 5.819, 20.484], [3.879, 5.819, 21.832], [3.879, 3.879, 23.179], [5.819, 3.879, 24.527], [5.819, 5.819, 25.874], [3.879, 5.819, 27.222], [3.879, 3.879, 28.569], [5.819, 3.879, 29.917], [5.819, 5.819, 31.265], [3.879, 5.819, 32.612]]}, "superlattice_after_relaxing": {"cell_A": [[7.758, 0.0, 0.0], [0.0, 7.758, 0.0], [0.0, 0.0, 33.286]], "symbols": ["Si", "Ge", "Ge", "Ge", "Si", "Ge", "Ge", "Ge", "Ge", "Ge", "Ge", "Ge", "Si", "Ge", "Ge", "Ge", "Ge", "Ge", "Si", "Si", "Ge", "Ge", "Ge", "Ge", "Ge", "Ge", "Ge", "Ge", "Ge", "Ge", "Ge", "Ge", "Si", "Ge", "Ge", "Ge", "Ge", "Ge", "Ge", "Ge", "Ge", "Ge", "Si", "Si", "Ge", "Ge", "Ge", "Ge", "Si", "Si", "Si", "Si", "Si", "Si", "Si", "Si", "Si", "Si", "Si", "Si", "Si", "Si", "Si", "Si", "Si", "Si", "Si", "Si", "Si", "Si", "Si", "Si", "Si", "Si", "Si", "Si", "Si", "Si", "Si", "Si", "Si", "Si", "Si", "Si", "Si", "Si", "Si", "Si", "Si", "Si", "Si", "Si", "Si", "Si", "Si", "Si"], "positions_A": [[7.752, 0.012, 0.7], [1.908, 0.007, 2.113], [1.952, 1.934, 3.583], [7.731, 1.939, 5.007], [7.755, 0.005, 6.406], [1.917, 0.008, 7.805], [1.927, 1.936, 9.262], [-0.0, 1.912, 10.722], [7.752, 3.868, 0.699], [1.936, 3.873, 2.138], [1.924, 5.825, 3.558], [7.758, 5.819, 5.03], [7.755, 3.874, 6.405], [1.913, 3.871, 7.811], [1.931, 5.822, 9.256], [7.754, 5.846, 10.727], [3.883, 0.005, 0.703], [5.848, 0.033, 2.137], [5.807, 1.934, 3.582], [3.904, 1.936, 4.953], [3.883, 0.032, 6.381], [5.842, 0.004, 7.81], [5.832, 1.936, 9.261], [3.88, 1.939, 10.683], [3.884, 3.874, 0.702], [5.821, 3.846, 2.162], [5.833, 5.824, 3.558], [3.879, 5.822, 4.974], [3.884, 3.847, 6.381], [5.847, 3.876, 7.816], [5.828, 5.823, 9.256], [3.883, 5.819, 10.688], [7.753, 0.007, 12.141], [1.915, 0.006, 13.543], [1.963, 1.934, 15.011], [7.731, 1.939, 16.415], [7.753, 3.872, 12.142], [1.943, 3.874, 13.567], [1.935, 5.825, 14.988], [7.757, 5.819, 16.441], [3.883, 0.004, 12.129], [5.842, 0.033, 13.567], [5.796, 1.933, 15.011], [3.905, 1.932, 16.403], [3.884, 3.875, 12.13], [5.815, 3.846, 13.592], [5.823, 5.824, 14.987], [3.88, 5.825, 16.427], [-0.004, 0.007, 17.818], [1.947, 0.01, 19.14], [1.942, 1.941, 20.496], [0.001, 1.94, 21.839], [0.001, -0.002, 23.181], [1.939, -0.0, 24.531], [1.94, 1.94, 25.877], [0.001, 1.94, 27.225], [0.001, -0.001, 28.569], [1.939, -0.003, 29.918], [1.936, 1.936, 31.264], [-0.001, 1.916, 32.608], [-0.004, 3.872, 17.816], [1.949, 3.869, 19.136], [1.945, 5.818, 20.478], [0.002, 5.818, 21.829], [0.001, 3.881, 23.182], [1.939, 3.88, 24.531], [1.94, 5.818, 25.877], [0.0, 5.818, 27.223], [0.001, 3.88, 28.572], [1.936, 3.882, 29.925], [1.934, 5.823, 31.278], [-0.007, 5.843, 32.629], [3.884, 0.029, 17.792], [5.812, 0.005, 19.15], [5.817, 1.94, 20.497], [3.879, 1.94, 21.842], [3.879, -0.001, 23.185], [5.82, -0.001, 24.53], [5.819, 1.94, 25.877], [3.879, 1.941, 27.226], [3.878, -0.001, 28.57], [5.819, -0.001, 29.914], [5.822, 1.935, 31.261], [3.88, 1.938, 32.594], [3.885, 3.851, 17.78], [5.81, 3.875, 19.146], [5.814, 5.818, 20.489], [3.878, 5.819, 21.836], [3.879, 3.88, 23.185], [5.82, 3.88, 24.53], [5.819, 5.818, 25.878], [3.879, 5.817, 27.225], [3.878, 3.88, 28.577], [5.822, 3.88, 29.921], [5.824, 5.823, 31.267], [3.885, 5.82, 32.605]]}, "run_times": ["r²SCAN+rVV10 relaxation of a strained layer in VASP, 2 runs (4 to 32 atoms): 111 to 1,633 s each on 16 vCPUs (AMD EPYC).", "r²SCAN and HSE06 levels of a strained layer in VASP, 2 runs (4 to 32 atoms): 34 to 2,617 s each on 16 vCPUs (AMD EPYC, Intel Xeon).", "r²SCAN levels of a strained layer, without and with spin–orbit coupling, in VASP, 2 runs (4 to 32 atoms): 35 to 844 s each on 16 vCPUs (Intel Xeon).", "r²SCAN relaxation of the superlattice in VASP (96 atoms): 320 s on 60 vCPUs (AMD EPYC)."]}